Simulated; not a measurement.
{"formula": "Bi24B2O39", "space_group": "P1", "property": "relaxed structure and formation energy", "method": {"name": "r²SCAN", "program": "dft", "known_error": "On oxides and halides in our tests, it missed measured formation enthalpies by 0.07 eV per atom and volumes by 1% on average. Its competing phases and elements may have used any of our builds. Put on one zero, their energies agreed within 0.13 meV per atom in nine of ten, but about one magnetic run in fifty ended in another state."}, "notes": ["The values with spin–orbit coupling rest on a further run, with no atom moved. All the others leave it out. In our tests on four compounds of Pb, formation energies lay 0.12 eV per atom below measured enthalpies on average without the coupling, and 0.03 below with it.", "The hull is built from a list of measured and predicted phases of these elements, in the same method. Most of those were relaxed by a learned potential and then loosely by DFT, which in a few left the potential's cell as it was.", "Without spin–orbit coupling, which lowers free atoms of Tl, Pb, Bi and Po, the cohesive energy is too high.", "A label such as Bi1 counts that element's sites, in the structure's order.", "The formation energy is relative to rhombohedral Bi, α-rhombohedral B and O₂ molecules.", "Our list of phases has no other structure of this formula, so none was compared.", "With spin–orbit coupling a gap in r²SCAN is usually too narrow, so it needn't be nearer the real one than the gap without."], "caution": "Some of these results are doubtful; see the notes after them.", "structure": {"cell": {"a": 8.633, "b": 8.902, "c": 14.386, "alpha": 90.17, "beta": 91.21, "gamma": 109.16}, "sites": [["Bi", "1a", 0, 0, 0], ["Bi", "1a", -0.0064, 0.2878, 0.5314], ["Bi", "1a", 0.0503, 0.9588, 0.3702], ["Bi", "1a", 0.1037, 0.2522, 0.772], ["Bi", "1a", 0.1837, 0.4772, 0.038], ["Bi", "1a", 0.2396, 0.8467, 0.1778], ["Bi", "1a", 0.3008, 0.3971, 0.266], ["Bi", "1a", 0.2683, 0.0469, 0.6016], ["Bi", "1a", 0.342, 0.6677, 0.6921], ["Bi", "1a", 0.3445, 0.0034, 0.8531], ["Bi", "1a", 0.4924, 0.2214, 0.0654], ["Bi", "1a", 0.5165, 0.4631, 0.8632], ["Bi", "1a", 0.543, 0.1629, 0.3435], ["Bi", "1a", 0.5169, 0.4544, 0.5207], ["Bi", "1a", 0.5534, 0.8193, 0.0084], ["Bi", "1a", 0.6275, 0.7917, 0.2616], ["Bi", "1a", 0.597, 0.9104, 0.5237], ["Bi", "1a", 0.7081, 0.2809, 0.7109], ["Bi", "1a", 0.7644, 0.8771, 0.7788], ["Bi", "1a", 0.8224, 0.584, 0.1073], ["Bi", "1a", 0.8881, 0.1963, 0.1965], ["Bi", "1a", 0.9227, 0.5467, 0.3583], ["Bi", "1a", 0.9229, 0.7058, 0.581], ["Bi", "1a", 0.9889, 0.6001, 0.848], ["B", "1a", 0.2398, 0.7297, 0.447], ["B", "1a", 0.7817, 0.2259, 0.9236], ["O", "1a", 0.026, 0.748, 0.0507], ["O", "1a", 0.039, 0.0759, 0.4935], ["O", "1a", 0.0577, 0.2933, 0.3095], ["O", "1a", 0.0912, 0.9653, 0.8725], ["O", "1a", 0.1151, 0.619, 0.5093], ["O", "1a", 0.1764, 0.6866, 0.3481], ["O", "1a", 0.1878, 0.772, 0.7544], ["O", "1a", 0.1856, 0.3106, 0.6257], ["O", "1a", 0.24, 0.3121, 0.1233], ["O", "1a", 0.2485, 0.8992, 0.4621], ["O", "1a", 0.268, 0.4689, 0.8189], ["O", "1a", 0.3251, -0.0082, 0.0571], ["O", "1a", 0.3277, 0.169, 0.2762], ["O", "1a", 0.3363, 0.6728, 0.1282], ["O", "1a", 0.3466, 0.1661, 0.7485], ["O", "1a", 0.3834, 0.2384, 0.9339], ["O", "1a", 0.403, 0.7133, 0.4625], ["O", "1a", 0.4532, 0.9208, 0.6396], ["O", "1a", 0.4938, 0.9543, 0.2334], ["O", "1a", 0.4985, 0.5601, 0.993], ["O", "1a", 0.4733, 0.2056, 0.5423], ["O", "1a", 0.5193, 0.7468, 0.8052], ["O", "1a", 0.5499, 0.4154, 0.3812], ["O", "1a", 0.676, 0.1361, 0.0006], ["O", "1a", 0.6777, 0.7552, 0.6039], ["O", "1a", 0.7137, 0.2938, 0.2434], ["O", "1a", 0.7127, 0.1356, 0.8313], ["O", "1a", 0.7149, 0.8247, 0.1221], ["O", "1a", 0.8051, -0.0015, 0.3119], ["O", "1a", 0.7795, 0.8495, 0.9317], ["O", "1a", 0.7729, 0.3898, 0.9164], ["O", "1a", 0.767, 0.4718, 0.5582], ["O", "1a", 0.8083, 0.6501, 0.77], ["O", "1a", 0.8174, 0.1482, 0.6287], ["O", "1a", 0.8721, 0.6815, 0.2452], ["O", "1a", 0.875, 0.7463, 0.4338], ["O", "1a", 0.9532, 0.226, 0.9377], ["O", "1a", 0.9901, 0.4498, 0.1384], ["O", "1a", 0.9627, 0.4242, 0.7389]], "relaxed_in": "r²SCAN", "before_relaxation": {"source": "a calculated one from the Materials Project", "space_group": "P1", "cell": {"a": 8.739, "b": 8.884, "c": 14.252, "alpha": 90.03, "beta": 90.17, "gamma": 109.73}, "sites": [["Bi", "1a", 0, 0, 0], ["Bi", "1a", 0.0005, 0.3265, 0.5246], ["Bi", "1a", 0.022, 0.9929, 0.3548], ["Bi", "1a", 0.0935, 0.2824, 0.7699], ["Bi", "1a", 0.1525, 0.4893, 0.02], ["Bi", "1a", 0.2139, 0.8435, 0.1854], ["Bi", "1a", 0.2576, 0.4193, 0.2522], ["Bi", "1a", 0.2762, 0.085, 0.5893], ["Bi", "1a", 0.3381, 0.7022, 0.6681], ["Bi", "1a", 0.3498, 0.0367, 0.8435], ["Bi", "1a", 0.4537, 0.2401, 0.0665], ["Bi", "1a", 0.5072, 0.5001, 0.8556], ["Bi", "1a", 0.5083, 0.17, 0.3387], ["Bi", "1a", 0.5379, 0.5053, 0.5103], ["Bi", "1a", 0.5422, 0.846, 0.0076], ["Bi", "1a", 0.5944, 0.793, 0.2638], ["Bi", "1a", 0.6261, 0.9631, 0.5132], ["Bi", "1a", 0.7093, 0.3285, 0.7039], ["Bi", "1a", 0.7534, 0.9111, 0.7733], ["Bi", "1a", 0.7898, 0.5882, 0.0925], ["Bi", "1a", 0.8462, 0.2034, 0.1769], ["Bi", "1a", 0.8802, 0.5525, 0.3457], ["Bi", "1a", 0.9372, 0.7499, 0.5758], ["Bi", "1a", 0.9962, 0.6534, 0.8376], ["B", "1a", 0.254, 0.7732, 0.4312], ["B", "1a", 0.7736, 0.2707, 0.9256], ["O", "1a", 0.0048, 0.7558, 0.0371], ["O", "1a", 0.0126, 0.0938, 0.4887], ["O", "1a", 0.0193, 0.2896, 0.2982], ["O", "1a", 0.0843, 0.975, 0.8636], ["O", "1a", 0.1627, 0.686, 0.5182], ["O", "1a", 0.1713, 0.6899, 0.3425], ["O", "1a", 0.1845, 0.8102, 0.7338], ["O", "1a", 0.1919, 0.3393, 0.6173], ["O", "1a", 0.2041, 0.3183, 0.1098], ["O", "1a", 0.2571, 0.9447, 0.4313], ["O", "1a", 0.2598, 0.5011, 0.8167], ["O", "1a", 0.2899, 0.0029, 0.0525], ["O", "1a", 0.3031, 0.1939, 0.27], ["O", "1a", 0.3119, 0.6744, 0.1297], ["O", "1a", 0.3475, 0.1999, 0.7357], ["O", "1a", 0.3685, 0.2621, 0.9255], ["O", "1a", 0.4289, 0.7714, 0.4354], ["O", "1a", 0.4591, 0.9587, 0.6267], ["O", "1a", 0.468, 0.966, 0.2288], ["O", "1a", 0.4784, 0.5828, 0.9911], ["O", "1a", 0.4863, 0.2486, 0.5282], ["O", "1a", 0.5079, 0.7743, 0.798], ["O", "1a", 0.5843, 0.4667, 0.3696], ["O", "1a", 0.6713, 0.1783, 0.0076], ["O", "1a", 0.6829, 0.7916, 0.5967], ["O", "1a", 0.6837, 0.3115, 0.2307], ["O", "1a", 0.6972, 0.182, 0.8337], ["O", "1a", 0.7018, 0.8442, 0.1197], ["O", "1a", 0.7661, 0.0075, 0.3156], ["O", "1a", 0.7664, 0.8674, 0.9267], ["O", "1a", 0.7716, 0.4391, 0.9231], ["O", "1a", 0.7826, 0.5055, 0.5541], ["O", "1a", 0.8102, 0.6871, 0.7535], ["O", "1a", 0.8168, 0.1838, 0.6238], ["O", "1a", 0.8526, 0.6993, 0.2349], ["O", "1a", 0.8705, 0.7648, 0.4266], ["O", "1a", 0.9462, 0.2684, 0.9335], ["O", "1a", 0.9627, 0.46, 0.1282], ["O", "1a", 0.9664, 0.4594, 0.7306]]}}, "values": {"formation_energy_eV_per_atom": -1.359, "energy_above_hull_meV_per_atom": 35, "cohesive_energy_eV_per_atom": 4.1, "band_gap_eV": 2.74, "gap_is_direct": false, "least_direct_gap_eV": 2.8, "density_g_per_cm3": 9.0, "volume_Å3_per_atom": 16.06, "magnetic_order": "none", "formation_energy_with_spin_orbit_eV_per_atom": -1.206, "band_gap_with_spin_orbit_eV": 2.41, "least_direct_gap_with_spin_orbit_eV": 2.5, "dimensions_of_bonding": 3, "is_polar": true, "nearest_neighbours_Å": {"B–O": 1.48, "Bi–O": 2.07}, "neighbours": {"Bi1, Bi13 and Bi23": "5 O (4 at 2.07 to 2.44 and 1 at 2.90 to 2.98 Å) [more O from 3.04 Å]", "Bi2 and Bi14": "5 O (3 at 2.08 to 2.17 and 2 at 2.81 to 2.96 Å) [BiO₃ trigonal pyramid; more O from 3.15 Å]", "Bi3": "8 O (4 at 2.08 to 2.39 and 4 at 2.88 to 3.09 Å)", "Bi4": "6 O at 2.09 to 2.91 Å [1 more O at 3.08 Å]", "Bi5": "5 O (3 at 2.09 to 2.20 and 2 at 2.67 to 2.83 Å) [BiO₃ trigonal pyramid; 1 more O at 3.14 Å]", "Bi6": "5 O (3 at 2.11 to 2.22 and 2 at 2.51 to 2.81 Å) [1 more O at 3.05 Å]", "Bi7, Bi11, Bi17 and Bi20": "4 O (3 at 2.07 to 2.20 and 1 at 2.61 to 2.76 Å) [BiO₄, all to one side, with angles of 70 to 172°; more O from 3.09 Å]", "Bi8": "6 O at 2.07 to 2.69 Å [1 more O at 3.21 Å]", "Bi9, Bi21 and Bi24": "4 O at 2.07 to 2.49 Å [BiO₄, all to one side, with angles of 71 to 168°; more O from 3.04 Å]", "Bi10": "6 O (4 at 2.09 to 2.48 and 2 at 2.94 to 3.03 Å) [1 more O at 3.20 Å]", "Bi12 and Bi19": "6 O (3 at 2.09 to 2.24 and 3 at 2.60 to 2.96 Å) [more O from 3.03 Å]", "Bi15": "7 O (3 at 2.12 to 2.21 and 4 at 2.59 to 2.98 Å) [1 more O at 3.56 Å]", "Bi16": "5 O (3 at 2.09 to 2.16, 1 at 2.62 and 1 at 3.03 Å) [BiO₃ trigonal pyramid; 1 more O at 3.35 Å]", "Bi18": "7 O (3 at 2.11 to 2.18 and 4 at 2.73 to 3.09 Å) [BiO₃ trigonal pyramid; 1 more O at 3.22 Å]", "Bi22": "6 O (3 at 2.14 to 2.23 and 3 at 2.65 to 2.95 Å) [1 more O at 3.07 Å]", "B1 and B2": "4 O at 1.48 to 1.55 Å", "O1": "3 Bi (1 at 2.07, 1 at 2.44 and 1 at 2.51 Å)", "O2": "3 Bi (1 at 2.08, 1 at 2.12 and 1 at 2.57 Å, the nearest two 136° apart)", "O3": "3 Bi (1 at 2.11, 1 at 2.14 and 1 at 2.95 Å, the nearest two 113° apart)", "O4 and O33": "4 Bi (2 at 2.07 to 2.18 and 2 at 2.88 to 2.96 Å, the nearest two 122 to 123° apart)", "O5, O6 and O37": "1 B at 1.49 to 1.52 Å and 3 Bi (1 at 2.14 to 2.35 and 2 at 2.65 to 2.98 Å)", "O7 and O29": "3 Bi (1 at 2.07 to 2.09 and 2 at 2.34 to 2.48 Å)", "O8, O9, O20, O23 and O34": "3 Bi (2 at 2.08 to 2.29 and 1 at 2.65 to 2.76 Å, the nearest two 113 to 120° apart)", "O10 and O31": "1 B at 1.49 to 1.50 Å and 2 Bi at 2.34 to 2.61 Å", "O11": "3 Bi (1 at 2.09, 1 at 2.24 and 1 at 2.49 Å)", "O12": "5 Bi (2 at 2.08 to 2.16 and 3 at 2.93 to 2.96 Å, the nearest two 123° apart)", "O13 and O26": "3 Bi (2 at 2.09 to 2.14 and 1 at 2.87 to 2.88 Å, the nearest two 116 to 118° apart)", "O14": "5 Bi (2 at 2.11 to 2.20, 1 at 2.59 and 2 at 3.03 to 3.10 Å, the nearest two 120° apart)", "O15": "5 Bi (1 at 2.09, 2 at 2.35 to 2.49 and 2 at 3.01 to 3.03 Å)", "O16, O18, O36, O38 and O39": "3 Bi at 2.12 to 2.31 Å", "O17, O24 and O27": "1 B at 1.48 to 1.55 Å and 2 Bi (1 at 2.16 to 2.19 and 1 at 2.60 to 2.91 Å)", "O19": "3 Bi (1 at 2.16, 1 at 2.22 and 1 at 2.36 Å)", "O21": "4 Bi (2 at 2.07 to 2.15 and 2 at 2.98 to 3.06 Å, the nearest two 126° apart)", "O22 and O35": "4 Bi (2 at 2.10 to 2.16, 1 at 2.62 to 2.65 and 1 at 2.98 to 3.01 Å, the nearest two 121° apart)", "O25 and O32": "4 Bi (2 at 2.08 to 2.33 and 2 at 2.73 to 2.96 Å, the nearest two 114 to 124° apart)", "O28": "3 Bi (1 at 2.12, 1 at 2.15 and 1 at 2.61 Å, the nearest two 121° apart)", "O30": "3 Bi (1 at 2.15, 1 at 2.20 and 1 at 2.22 Å)"}, "shortest_distances_of_other_pairs_Å": {"Bi–B": 2.95, "Bi–Bi": 3.47}, "lowest_mixture_of_other_formulas": [{"formula": "Bi2O3", "space_group": "P2_1/c", "share_of_atoms": 0.769, "formation_energy_eV_per_atom": -1.284, "structure_is_from": "the Materials Project"}, {"formula": "Bi4O3(BO3)2", "space_group": "P2_1/c", "share_of_atoms": 0.231, "formation_energy_eV_per_atom": -1.764, "structure_is_from": "the Materials Project"}], "energy_above_that_mixture_meV_per_atom": 35}, "notes_on_the_results": {"notes": ["DFT reaches this structure both by itself and after a learned potential has taken the relaxation's first steps. No distortion of lower symmetry was looked for, except any that an order of spins or orbitals brings, so the crystal may be unstable against one.", "The crystal's relaxation moved far from the starting structure.", "Through its 4 to 8 O, each Bi shares a face with 0 to 1 Bi, edges with 1 to 6 Bi and 0 to 1 B, and corners with 4 to 9 Bi and 0 to 1 B. Through its 4 O, B1 shares edges with 2 Bi, and corners with 6 Bi. Through its 4 O, B2 shares an edge with 1 Bi, and corners with 9 Bi.", "No moments survive from a start with parallel spins.", "The band gap is indirect, from a point near k = (0.03, 0.08, −0.24) to the zone-boundary point k = (0.5, −0.5, 0). The least direct gap lies at Γ. Here k is in the reciprocal axes of the conventional cell.", "Its band edges weren't searched for again with spin–orbit coupling, so its gap with that may be too wide.", "Without spin–orbit coupling, a wide gap in r²SCAN of an oxide of Bi is typically within about 10% of the measured edge of absorption."]}, "run_times": {"relaxation_and_ground_state": ["The learned potential PET-MAD, first guess at the structure, which DFT may not use (65 atoms): 38 s on 4 vCPUs (AMD EPYC).", "r²SCAN single point, 3 runs (65 atoms): from 5 s (12 k-points, spin-polarised) to 6 s (48 k-points) on one H100 GPU, summing to 16 s.", "r²SCAN single point (65 atoms, 8 k-points): 27 s on 16 vCPUs (Intel Xeon).", "r²SCAN relaxation (65 atoms, 12 k-points, 15 steps): 10 s on one H100 GPU.", "r²SCAN relaxation (65 atoms, 8 k-points, 10 steps): 2.3 min on 4 vCPUs (AMD EPYC 9R45).", "r²SCAN single point with band energies, 2 runs (65 atoms, 12 k-points): 2.1 min (bands at 44 k-points) and 2.8 min (bands at 62 k-points) on 16 vCPUs (Intel Xeon).", "r²SCAN+SOC single point with band energies (65 atoms, 8 k-points, bands at 15 k-points): 7.4 min on 16 vCPUs (Intel Xeon).", "Together these used 3.6 vCPU-hours and 26 s of an H100."]}}